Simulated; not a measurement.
{"formula": "LiBO2", "space_group": "I-42d", "property": "refractive index and optical absorption", "method": {"name": "r²SCAN by independent particles, moved to HSE06's gap, without excitons, local fields, phonons or spin–orbit coupling", "program": "dft", "known_error": "In our tests on 54 crystals with direct gaps over 1.2 eV, it missed the refractive index measured below the gap by 3% on average, while Abbe numbers were about a quarter too high, and absorption near the edge was often only half the measured."}, "notes": ["The onsets share the error of HSE06's gap. In our tests on 19 crystals other than halides to which it gave over 6 eV, HSE06 missed the measured gap, mostly an edge of absorption, by 0.65 eV on average, and was usually too narrow.", "The remaining notes are on the crystal's structure and ground state.", "The measured crystal that matches it was made under high pressure, and may be only metastable at normal pressure.", "The gap in r²SCAN is typically 20 to 30% too narrow, by our tests."], "values": {"refractive_index_at_long_wavelengths": 1.65, "electronic_permittivity": 2.72, "refractive_index_at_589_nm": 1.66, "refractive_index_at_589_nm_by_polarisation": {"across c": 1.66, "along c": 1.67}, "birefringence_at_long_wavelengths": 0.009, "birefringence_at_589_nm": 0.01, "abbe_number": 110, "onset_of_direct_absorption_at_1_per_μm_eV": 10.3, "onset_above_band_gap_eV": 1.09, "onset_of_direct_absorption_at_10_per_μm_eV": 10.63, "direct_absorption_at_589_nm_per_μm": 0, "efficiency_of_an_ideal_solar_cell_0.5_μm_thick_by_direct_absorption_percent": 0.0}, "structure": {"cell": {"a": 4.177, "c": 6.535}, "sites": [["Li", "4a", 0, 0, 0], ["B", "4b", 0, 0, 0.5], ["O", "8d", 0.3412, 0.25, 0.125]], "relaxed_in": "r²SCAN", "starting_structure": "a measured one from the Crystallography Open Database"}, "ground_state": {"method": "r²SCAN", "program": "dft", "energy_above_hull_meV_per_atom": 0, "magnetic_order": "none"}, "notes_on_the_results": {"notes": ["Every transition is moved up by 1.02 eV, which makes the least direct gap 9.29 eV, as in HSE06. The band gap in HSE06 is 9.21 eV, and without phonons nothing is absorbed between the two.", "The transition across r²SCAN's least direct gap, at Γ, is forbidden or nearly so: its Kane energy 2|p|²/m is under 0.01 eV. The first transition at that point whose mean Kane energy is 1 eV or more lies 0.98 eV higher.", "Direct absorption that is under 1 per μm, but can still matter in a thick piece, begins at the least direct gap of 9.29 eV.", "Some polarisation reaches 1 per μm at 10.27 eV, and at 10.42 eV all of them do, a spread of 0.15 eV. By axis, it is first reached at 10.42 eV across c and 10.27 eV along c.", "Up to 16 eV, the mean ε₂, smoothed, has peaks of 3.6 at 13.0 eV, 4.5 at 14.0 eV and 4.1 at 15.4 eV."]}, "run_times": {"this_property": ["HSE06 single point with band energies (8 atoms, 5×5×5 k-mesh, bands at 5 k-points): 8 s on 16 vCPUs (AMD EPYC).", "r²SCAN single point with independent-particle optics, 2 runs (8 atoms, 7×7×7 k-mesh): 3 s (1 k-point for the optics, 15 empty bands) and 11 s (20 empty bands) on 4 vCPUs (AMD EPYC).", "Together these used 3.1 vCPU-minutes."]}}